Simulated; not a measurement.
{"formula": "LaAg(CO3)2", "space_group": "C2/c", "property": "lattice thermal conductivity", "of": {"temperature_K": 300}, "method": {"name": "the phonons' Boltzmann equation with three-phonon, four-phonon and isotope scattering, and wave-like tunnelling between branches, on forces from r²SCAN", "program": "The DFT code, phono3py 4.13 and FourPhonon 1.3, with our own scripts for the force constants", "known_error": "In our tests near 300 K, some in PBEsol, crystals that were too anharmonic for this method or had imaginary modes came out at 0.3 to 4 times the measured value."}, "notes": ["The crystal is taken as perfectly ordered, and any mixing of its elements on one kind of site, as in a solid solution, would usually lower the conductivity, and greatly if their masses differ widely.", "An element's sites are numbered in the order in which the structure lists them.", "Wavevectors q are in the reciprocal axes of the conventional cell.", "The remaining notes are on the crystal's structure and ground state.", "r²SCAN puts Cu's and Ag's filled d levels too high, so such a compound's gap is typically 0.8 to 1.5 eV too narrow, and can close."], "caution": "Some of these results are doubtful; see the notes after them.", "structure": {"cell": {"a": 10.209, "b": 8.422, "c": 7.611, "beta": 122.92}, "sites": [["Ag", "4e", 0, 0.0685, 0.25], ["La", "4e", 0, 0.5995, 0.25], ["C", "8f", 0.2433, 0.3719, 0.2931], ["O", "8f", 0.1013, 0.3781, 0.1309], ["O", "8f", 0.151, 0.1992, 0.7146], ["O", "8f", 0.2312, 0.0546, 0.5424]], "relaxed_in": "r²SCAN", "starting_structure": "a calculated one from the Alexandria database"}, "values": {"conductivity_W_per_m_K": null}, "ground_state": {"method": "r²SCAN", "program": "dft", "energy_above_hull_meV_per_atom": 34, "magnetic_order": "none"}, "notes_on_the_results": {"notes": ["The conductivity isn't settled, since the calculation gives its phonons a mean width of 16.6% of their frequencies, counting none as over 100%, which is too wide for the method, whose limit is 8%. That width may be the method's error, since the crystal has stiff bonds, with phonons up to 1591 cm⁻¹, and where such bonds swing, as in a molecular ion, this method can overstate four-phonon scattering. Without four-phonon scattering, whose calculated rates are unsure once they are so high, the mean width would be 5.2%. The fitted force constants give no imaginary phonon.", "The solution itself came to 0.77 W/(m K), as a mean over directions. That and the figures below may be far off, and count as no values. In our tests, crystals that were too anharmonic mostly came out at 0.4 to 0.9 times their measured conductivities, but CuI at 4 times. The force constants were fitted to the forces in 70 randomly displaced supercells, with Born charges found by perturbation theory with r²SCAN.", "By direction, the solution came to 0.86 W/(m K) along a, 0.50 along b and 0.80 along c, and its principal values are 0.50, 0.77 and 1.04. The lowest lies along b.", "The heat capacity is 1.99 MJ/(m³ K). In displacements as large as classical thermal motion's, the cubic forces are 13% of the harmonic ones. The strongest bonds set that figure, which says little of a loosely held atom. Over all the modes, most of which carry little heat, the phonons' widths are on average 16.6% of their frequencies, and would be 5.2% without four-phonon scattering. Four-phonon collisions make 58% of the scattering of those that carry the heat.", "Half of the heat is carried by phonons below 66 cm⁻¹, and nine tenths below 306, in a spectrum that reaches 1591 and whose widest gap runs from 353 to 665. Half is carried by free paths of over 1.2 nm, in modes that hold 4.4% of the heat capacity. Half is carried by phonons that are faster than 2.0 km/s, and half by those that live longer than 0.72 ps. These medians follow whichever modes still carry the heat, so more scattering can raise them. Those figures are of the mean over directions. In the worst one, half of the heat is carried by modes that hold 1.7% of the heat capacity, and the carriers' velocities have a median component that way of 1.1 km/s, and their lifetimes a median of 0.82 ps. In the best, those are 2.8%, 1.7 km/s and 0.63 ps.", "By frequency, in steps of 50 cm⁻¹ from zero, the shares of the heat are 39, 26, 7, 2, 2, 11 and 9%, with 3% above 350. By branch, counted from the lowest at each wavevector, the first 6 carry 14, 14, 5, 5, 10 and 6%, and the other 54 together 46%.", "These are the 8 modes with the largest shares of the heat on this mesh of 350 wavevectors, each with its number of equivalent wavevectors, its frequency, speed and lifetime, and their joint share: branch 2 at q = (0, 0, 1/7), ×2, 17 cm⁻¹, 2.4 km/s, 8.2 ps, 2.1%; branch 2 at q = (1/5, 0, 0), ×2, 25 cm⁻¹, 3.0 km/s, 4.0 ps, 1.7%; branch 2 at q = (1/5, 1/5, −1/7), ×4, 18 cm⁻¹, 2.5 km/s, 3.1 ps, 1.6%; branch 2 at q = (0, 1/5, 1/7), ×4, 27 cm⁻¹, 2.9 km/s, 1.8 ps, 1.4%; branch 3 at q = (0, 1/5, 0), ×2, 25 cm⁻¹, 2.6 km/s, 3.5 ps, 1.3%; branch 3 at q = (1/5, 0, −1/7), ×2, 32 cm⁻¹, 3.4 km/s, 2.4 ps, 1.2%; branch 1 at q = (1/5, 0, −1/7), ×2, 17 cm⁻¹, 2.7 km/s, 3.4 ps, 1.1%; branch 4 at q = (0, 0, 1/7), ×2, 40 cm⁻¹, 4.6 km/s, 1.0 ps, 1.0%. The modes nearest Γ also stand for the longer waves that the mesh misses, so their shares, and those of the lowest frequencies, depend on the mesh. The four-phonon rates are sampled at random, so the lifetime and share of a mode that is scattered mostly that way can be far off.", "It would be 86% higher without four-phonon scattering, the same with one isotope of each element, and the same by relaxation times, which treat every collision as resisting the flow. Tunnelling between modes gives 58% of it, or 0.45 W/(m K), which is left out of the shares of the heat above. Our own correction for the longest sound waves, which phono3py's mesh samples poorly, gives 3% of the conductivity. In grains of 100 nm, whose walls scatter every phonon, it is 0.76 W/(m K), or 99% as much. That includes 0.45 W/(m K) of tunnelling, which was calculated again with the walls' scattering added to the modes' widths. Of the heat in those grains, tunnelling aside, half is carried below 67 cm⁻¹ and nine tenths below 306, and the lowest three branches carry 32%. With tunnelling, the conductivity within such a grain is 0.85 W/(m K) along a, 0.49 along b and 0.79 along c. Tunnelling isn't calculated again for the mean values without four-phonon scattering and with one isotope of each element, but is held at 0.45 W/(m K).", "By the fitted force constants, the lowest optical mode at Γ is 41 cm⁻¹, moving the atoms mostly along b, with 47% of its kinetic energy on Ag, 26% on La and 25% on O (12% on O1); and the lowest mode of the waves that double the cell, at q = (1/2, 1/2, 0), is 21 cm⁻¹, with 57% of its kinetic energy on La and 28% on O (17% on O1). Under 40 cm⁻¹ the fit can be off by tens of cm⁻¹, and can hide a weak instability. A mode can be low because its atoms are heavy, so these shares needn't show which atom is held most loosely.", "At 300 K its phonons are strongly damped. Heat then also shifts their frequencies, which is left out, and can change the value by a third or more. The widths and the four-phonon share may be too high, and the conductivity too low, since the crystal has stiff bonds, with phonons up to 1591 cm⁻¹, and where such bonds swing, as in a molecular ion, this method can overstate four-phonon scattering.", "Its harmonic spectrum, by frozen waves, leaves it unsettled whether any mode is imaginary. The lowest came out at 3i cm⁻¹ at q = (0, 0, 1/4)."]}, "run_times": {"this_property": ["Drawing of randomly displaced supercells: 3 s on 4 vCPUs (AMD EPYC).", "r²SCAN single point, 54 runs: from 8 s (80 atoms, 4 k-points) to 25 s (100 atoms, 9 k-points) on 16 vCPUs (AMD EPYC), summing to 11 min.", "r²SCAN single point, 20 runs: from 16 s (80 atoms, 2 k-points) to 21 s (60 atoms, 4 k-points) on 4 vCPUs (AMD EPYC), summing to 6.2 min.", "r²SCAN DFPT permittivity and Born charges with their ground state (20 atoms, 36 k-points, further k-points of its own for the field's response): 16 s on 16 vCPUs (AMD EPYC).", "phono3py and FourPhonon, phonon Boltzmann transport with three-phonon scattering and randomly sampled four-phonon processes, after a fit of force constants to given forces (20 atoms, 350 three-phonon q-points): 6.6 min on 16 vCPUs (AMD EPYC).", "Together these used 5.2 vCPU-hours."]}}